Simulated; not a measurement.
{"title": "HF breaking the Ge–Si dimer bond of (*Ge)₂(*SiH)GeH, on Si₀.₅Ge₀.₅(100)-(2×1), with one H on each dimer atom", "sort": "cleavage of a dimer bond", "process": "chemical etching, by neutral molecules or atoms in a vacuum, with no ions, light or solvent", "equation": "(*Ge)₂(*SiH)GeH + HF(g) → (*Ge)₂GeHF + *SiH₂", "notation": "A star marks an atom that is bound to the rest of the solid, a dot a dangling bond, and (g) one molecule or atom in the gas.", "surface": "Si₀.₅Ge₀.₅(100)-(2×1), with one H on each dimer atom.", "molecules": ["HF, hydrogen fluoride"], "series": [{"series": "A molecule breaks one of a surface atom's bonds (the proton's relay: none; the surface: Si₀.₅Ge₀.₅(100)-(2×1), with one H on each dimer atom; the site: 1; the bond: to *SiH (a dimer bond); the atom's end groups: H; the atom's bonds to the solid: 3)", "what_changes": "the etchant", "here": "HF"}, {"series": "A molecule breaks one of a surface atom's bonds (the etchant: HF; the proton's relay: none; the surface: Si₀.₅Ge₀.₅(100)-(2×1), with one H on each dimer atom; the site: 1; the atom's end groups: H; the atom's bonds to the solid: 3; the kind of bond: one to the solid)", "what_changes": "the bond", "here": "to *SiH (a dimer bond)"}, {"series": "A molecule breaks one of a surface atom's bonds (the etchant: HF; the proton's relay: none; the surface: Si₀.₅Ge₀.₅(100)-(2×1), with one H on each dimer atom; the site: 1; the bond: to *SiH (a dimer bond); the atom's bonds to the solid: 3)", "what_changes": "the atom's end groups", "here": "H"}, {"series": "A molecule breaks one of a surface atom's bonds (the etchant: HF; the proton's relay: none; the atom's end groups: H; the atom's bonds to the solid: 3; the kind of bond: one to the solid)", "what_changes": "the surface and its site, and where an atom has unlike bonds the one that breaks", "here": "Si₀.₅Ge₀.₅(100)-(2×1), with one H on each dimer atom; site 1; (*Ge)₂(*SiH)GeH; bond to *SiH (a dimer bond)"}], "method": {"slab": "The slab was cut from the bulk crystal, with 7 atomic layers and an H-capped back. The lowest 2 layers and their H are held. For this record DFT relaxed all but the 32 held atoms of the slab's 80 (Ge₂₈Si₂₈H₂₄), in a periodic cell of 11.07 by 11.07 Å at 90° (1.22 nm²) that is 25 Å high.", "dft": "Plane-wave PAW DFT, with a cutoff of 570 eV (around which the plane waves fade out), a 2×2 mesh of k-points shifted from Γ by 0.5 and 0.5 of a step, Gaussian smearing of 0.01 eV and a dipole correction. Each gas is one molecule in a box, at the same cutoff. Structures were converged on r²SCAN+rVV10's own forces, to 0.03 eV/Å unless a doubt says otherwise, by our optimiser, in which a learned potential only chooses the next point. Each energy is then a single point with a search for lower electronic states, magnetic ones included. The values in HSE06-D3(BJ), rev-vdW-DF2, RPBE and ωB97M-V are such single points on r²SCAN+rVV10's structures, and not those methods' own minima or saddles. RPBE has no dispersion term, so can put a state that dispersion binds, as it does a large adsorbed molecule, far too high.", "search": "Paths were searched with the potential PET-MAD (PET-MAD-S 1.6, learned from r²SCAN without spin), with D3(BJ) added. From 1 choice of reacting atoms it relaxed 98 poses with the bonds half made, tried to climb from 4 of them to saddles, and drove the bonds from 10 other starts, and found 4 paths, repeats included. 3 of the lowest paths were then tried in DFT. The record gives one that runs downhill from the gas if there is one, and otherwise the lowest, preferring those without side reactions. Each saddle has a negative curvature in DFT, and was followed down on both sides. A lower path, or another reaction altogether, may exist. Any barrier between the gas and the path's start wasn't searched for in DFT. Beside those counts, a second search from 24 new starts, with another learned potential, offered DFT two further paths. DFT also relaxed an adsorbed form that an earlier search had met on this surface, for this step or another. That gave the adsorbed complex.", "zero_point_terms": "They are harmonic, from the vibrations of 10 atoms at and around the reacting bonds, with all the others held.", "warnings": "The optimiser's points go through the program's interface for dynamics, which can warn of a trajectory's energy whenever the search jumps to an unrelated structure. A real change of electronic state at a given structure shows against its single point, and is then listed as a doubt."}, "known_errors": ["Where 17 saddles from the same search were set against experiments, mostly for small molecules on silicon and metals, r²SCAN+rVV10's energy from the gas was off by 0.38 eV on average (70% of their mean size), and too low in 16. Against seven measured activation energies of eliminations from silanes, halodisilanes and germanes in the gas, r²SCAN+rVV10 with zero-point terms was off by 0.18 eV on average (8%), and missed our mark on the changes between like reactions (0.28 eV off, or about 100% of their mean size). On those molecules ωB97M-V (7%) and CCSD(T) (5%) met our marks. The highest step of one atom's removal didn't predict the measured activation energies of eight whole etches of Si and SiO₂, and missed our mark. Three of those, all by halogens or their atoms, had a stage for which no path to a stable product was found, and the other five were off by 0.8 eV on average (about 80%).", "In a random 44 steps with a whole barrier, a harder search from another seed moved that by a mean 0.04 eV (3%), and lowered no highest saddle by over 0.05 eV, but in two it found only a barrier 0.3 or 0.5 eV (5 or 48%) higher. Of eight with a partial or stray path, it lowered one by 1.05 eV (75% of those barriers' mean). Of 11 with no barrier, it gave a saddle in one. ", "Energies are electronic ones, extrapolated to no smearing, with no zero-point, thermal or entropy terms and no spin–orbit coupling. They hold for this slab and coverage, and the slab's size wasn't varied for this case."], "doubts": ["The alloy is one random arrangement, with each layer half Ge and every dimer Si–Ge, whereas Ge gathers at a real face."], "reacting_bonds": {"mechanism_searched": "The reacting Ge atom gains F, and the Si atom from which it parts gains H.", "site_and_mechanism": "directly", "bonds_to_form": ["Ge52–F81", "Si49–H82"], "bonds_to_break": ["F81–H82", "Ge52–Si49"]}, "outcome": "One saddle was found on the path.", "values": [{"quantity": "barrier", "definition": "The energy of the saddle less that of the adsorbed complex. The path itself starts 0.07 eV above the latter, and no barrier between those two was calculated.", "eV": {"r²SCAN+rVV10": 1.59, "HSE06-D3(BJ)": 1.62, "rev-vdW-DF2": 1.41, "RPBE": 1.45, "ωB97M-V": 1.79}, "agreement": "The slab's 4 methods with dispersion span 0.38 eV, or 24% of r²SCAN+rVV10's value.", "zero_point_term_to_add_eV": {"r²SCAN+rVV10": -0.07}}, {"quantity": "saddle's energy from the gas", "definition": "The energy of the saddle less that of the reactants apart. It's negative where the saddle lies below the gas's level.", "eV": {"r²SCAN+rVV10": 1.35, "HSE06-D3(BJ)": 1.43, "rev-vdW-DF2": 1.22, "RPBE": 1.49, "ωB97M-V": 1.57}, "agreement": "The slab's 4 methods with dispersion agree on the sign, and span 0.35 eV, or 26% of r²SCAN+rVV10's value. RPBE, without dispersion, has the same sign as r²SCAN+rVV10.", "zero_point_term_to_add_eV": {"r²SCAN+rVV10": -0.02}}, {"quantity": "reverse barrier", "definition": "The energy of the saddle less that of the path's end.", "eV": {"r²SCAN+rVV10": 1.85, "HSE06-D3(BJ)": 1.78, "rev-vdW-DF2": 1.66, "RPBE": 1.61, "ωB97M-V": 2.09}, "agreement": "The slab's 4 methods with dispersion span 0.43 eV, or 23% of r²SCAN+rVV10's value.", "zero_point_term_to_add_eV": {"r²SCAN+rVV10": -0.04}}, {"quantity": "largest rise", "definition": "Each method's own largest rise from one state to a later one, between the reactants and the products, among the states that it calculated. In r²SCAN+rVV10 it's from the adsorbed complex to the saddle.", "eV": {"r²SCAN+rVV10": 1.59, "HSE06-D3(BJ)": 1.62, "rev-vdW-DF2": 1.41, "RPBE": 1.49, "ωB97M-V": 1.79}, "agreement": "The slab's 4 methods with dispersion span 0.38 eV, or 24% of r²SCAN+rVV10's value.", "zero_point_term_to_add_eV": {"r²SCAN+rVV10": -0.07}}, {"quantity": "adsorption energy", "definition": "The energy of the adsorbed complex less that of the reactants apart. It's negative where the gas binds, before it reacts. Only places near the reacting sites were searched.", "eV": {"r²SCAN+rVV10": -0.24, "HSE06-D3(BJ)": -0.19, "rev-vdW-DF2": -0.2, "RPBE": 0.03, "ωB97M-V": -0.22}, "agreement": "The slab's 4 methods with dispersion agree on the sign, and span 0.05 eV, or 21% of r²SCAN+rVV10's value.", "zero_point_term_to_add_eV": {"r²SCAN+rVV10": 0.05}}, {"quantity": "reaction energy", "definition": "The energy of the path's end less that of the reactants apart. It's negative where the step releases energy. The product is the minimum in which this path ends, and may not be the lowest.", "eV": {"r²SCAN+rVV10": -0.5, "HSE06-D3(BJ)": -0.35, "rev-vdW-DF2": -0.44, "RPBE": -0.12, "ωB97M-V": -0.51}, "agreement": "The slab's 4 methods with dispersion agree on the sign, and span 0.16 eV, or 32% of r²SCAN+rVV10's value. RPBE, without dispersion, has the same sign as r²SCAN+rVV10.", "zero_point_term_to_add_eV": {"r²SCAN+rVV10": 0.02}}, {"quantity": "reaction energy to the lowest product found", "definition": "The same equation's energy, to the lowest product found, which was built from another form of it by exchanging the places of unlike groups on one or two atoms, and relaxed by DFT. No path to that product was calculated. This case's series take this value. Its route or site: directly. In it Si49 is bonded to H82, H73, Si42 and Ge41; Ge52 is bonded to H76, F81, Ge44 and Ge45; F81 is bonded to Ge52; H82 is bonded to Si49.", "eV": {"r²SCAN+rVV10": -0.61, "HSE06-D3(BJ)": -0.42, "rev-vdW-DF2": -0.52, "RPBE": -0.14, "ωB97M-V": -0.64}, "agreement": "The slab's 4 methods with dispersion agree on the sign, and span 0.22 eV, or 36% of r²SCAN+rVV10's value. RPBE, without dispersion, has the same sign as r²SCAN+rVV10."}], "rate_constants": {"about": "log₁₀ of rates in s⁻¹ over one saddle at one site, by harmonic transition-state theory. Each takes its method's energies, and r²SCAN+rVV10's quantum vibrations of the atoms that the zero-point terms cover, with those under 50 cm⁻¹ raised to that. The spread is that of the methods with dispersion. It isn't the whole error, since tunnelling, other paths, anharmonic motion and the other atoms' entropy are left out. None is given where a barrier is too low for the theory, or from a molecule that the method binds by under 3kT. They haven't been checked against measurements, and aren't rates of growth or etching.", "tables": [{"of": "From the gas over the saddle. It's for a free site and an ideal gas at 1 Torr, and holds while adsorbed molecules mostly desorb again. None is given where they would mostly fill the site.", "rates": [{"celsius": 25, "log10_per_second": {"r²SCAN+rVV10": -18.9, "HSE06-D3(BJ)": -20.2, "rev-vdW-DF2": -16.6, "RPBE": -21.2, "ωB97M-V": -22.7}, "spread_in_decades": 6.1}, {"celsius": 250, "log10_per_second": {"r²SCAN+rVV10": -9.3, "HSE06-D3(BJ)": -10.1, "rev-vdW-DF2": -8.0, "RPBE": -10.6, "ωB97M-V": -11.4}, "spread_in_decades": 3.4}, {"celsius": 600, "log10_per_second": {"r²SCAN+rVV10": -4.1, "HSE06-D3(BJ)": -4.6, "rev-vdW-DF2": -3.3, "RPBE": -4.9, "ωB97M-V": -5.4}, "spread_in_decades": 2.1}]}, {"of": "From the adsorbed complex over the saddle. The molecule can desorb instead, so this doesn't rank gases by how readily they react.", "rates": [{"celsius": 25, "log10_per_second": {"r²SCAN+rVV10": -13.4, "HSE06-D3(BJ)": -14.0, "rev-vdW-DF2": -10.4, "RPBE": null, "ωB97M-V": -16.8}, "spread_in_decades": 6.4}, {"celsius": 250, "log10_per_second": {"r²SCAN+rVV10": -2.4, "HSE06-D3(BJ)": -2.7, "rev-vdW-DF2": -0.7, "RPBE": null, "ωB97M-V": -4.3}, "spread_in_decades": 3.6}]}, {"of": "Backwards from the path's end over the saddle.", "rates": [{"celsius": 25, "log10_per_second": {"r²SCAN+rVV10": -18.1, "HSE06-D3(BJ)": -16.9, "rev-vdW-DF2": -14.8, "RPBE": -14.0, "ωB97M-V": -22.0}, "spread_in_decades": 7.2}, {"celsius": 250, "log10_per_second": {"r²SCAN+rVV10": -4.7, "HSE06-D3(BJ)": -4.1, "rev-vdW-DF2": -2.9, "RPBE": -2.4, "ωB97M-V": -7.0}, "spread_in_decades": 4.1}, {"celsius": 600, "log10_per_second": {"r²SCAN+rVV10": 2.4, "HSE06-D3(BJ)": 2.8, "rev-vdW-DF2": 3.5, "RPBE": 3.8, "ωB97M-V": 1.0}, "spread_in_decades": 2.5}]}]}, "states": {"about": "All of these are r²SCAN+rVV10's, unless a key names another method. An atom's number is its place in the cell, and a bonded neighbour is any atom within about 1.3 times the sum of the covalent radii, which at a saddle can be a mere contact. Energies count from the surface before the step, with any arriving gas far away. An imaginary wavenumber is from DFT's curvature along a direction that the optimiser's model gave, so its size is a lower limit. Stiff vibrations are the harmonic ones above 1300 cm⁻¹, of the atoms around the reacting bonds alone. Bader's charges are left out where their basins were doubtful, and on a slab with covalent bonds between like atoms, where their signs can mislead. Löwdin's are on another scale, and are too positive by the electrons that their orbitals miss, as their mean shows. A slab's gap and edges are those of the whole thin slab at its k-points, surface states and underside included, so they aren't the material's own. Those points omit Γ, so they can overstate even the slab's gap, and serve only to compare states. Where a molecule has no bound empty level, its LUMO is a state of its box. The dipole is the whole cell's, and is positive where its positive end is on top.", "in_order": [{"state": "the surface before the step", "is": "a minimum", "lengths_Å": {"Ge52–Si49": 2.45}, "stiff_vibrations_per_cm": [2055, 2160], "bonded_neighbours_Å": {"Si49": "H73 1.49, Si42 2.36, Ge41 2.40, Ge52 2.45", "Ge52": "H76 1.54, Ge44 2.44, Ge45 2.45, Si49 2.45"}, "loewdin_charges_e": {"Si49": 0.2, "Ge52": 0.08, "mean of all atoms": 0.03}, "gap_eV": {"r²SCAN+rVV10": 1.68, "HSE06-D3(BJ)": 2.07}, "band_edges_from_the_vacuum_eV": {"r²SCAN+rVV10": {"highest_filled": -5.06, "lowest_empty": -3.38}, "HSE06-D3(BJ)": {"highest_filled": -5.27, "lowest_empty": -3.2}}, "dipole_e_Å": 0.01}, {"state": "the arriving gas", "is": "a molecule of HF", "lengths_Å": {"F81–H82": 0.92}, "stiff_vibrations_per_cm": [4095], "bonded_neighbours_Å": {"F81": "H82 0.92", "H82": "F81 0.92"}, "loewdin_charges_e": {"F81": -0.46, "H82": 0.53, "mean of all atoms": 0.04}, "homo_lumo_gap_eV": {"r²SCAN+rVV10": 9.73, "HSE06-D3(BJ)": 10.74}}, {"state": "the adsorbed complex", "is": "a minimum off the path, the lowest that was found with the gas whole, which may lie at another site", "energy_eV": -0.24, "lengths_Å": {"F81–H82": 0.93, "H82–H80": 1.77, "H82–Ge56": 2.7}, "stiff_vibrations_per_cm": [2072, 2159, 3806], "bonded_neighbours_Å": {"Ge56": "H80 1.56, Si48 2.41, Si51 2.44, Ge41 2.44", "H80": "Ge56 1.56", "F81": "H82 0.93", "H82": "F81 0.93"}, "loewdin_charges_e": {"Ge56": 0.04, "H80": -0.06, "F81": -0.45, "H82": 0.49, "mean of all atoms": 0.03}, "gap_eV": {"r²SCAN+rVV10": 1.67, "HSE06-D3(BJ)": 2.07}, "dipole_e_Å": -0.01}, {"state": "the path's start", "is": "a minimum", "energy_eV": -0.17, "lengths_Å": {"Ge52–F81": 3.52, "Si49–H82": 2.7, "F81–H82": 0.93, "Ge52–Si49": 2.45}}, {"state": "the saddle", "is": "a saddle", "energy_eV": 1.35, "lengths_Å": {"Ge52–F81": 2.25, "Si49–H82": 2.03, "F81–H82": 1.01, "Ge52–Si49": 3.3}, "angles_deg": {"H82–F81–Ge52": 82, "Si49–Ge52–F81": 63, "F81–H82–Si49": 170, "Ge52–Si49–H82": 45}, "imaginary_wavenumber_per_cm": 244, "stiff_vibrations_per_cm": [2027, 2092, 2234], "bonded_neighbours_Å": {"Si49": "H73 1.51, Si42 2.35, Ge41 2.39", "Ge52": "H76 1.54, F81 2.25, Ge45 2.43, Ge44 2.43", "F81": "H82 1.01, Ge52 2.25", "H82": "F81 1.01"}, "loewdin_charges_e": {"Si49": -0.04, "Ge52": 0.36, "F81": -0.42, "H82": 0.36, "mean of all atoms": 0.03}, "gap_eV": {"r²SCAN+rVV10": 1.49, "HSE06-D3(BJ)": 1.92}, "dipole_e_Å": -0.14}, {"state": "the path's end", "is": "a minimum", "energy_eV": -0.5, "lengths_Å": {"Ge52–F81": 1.76, "Si49–H82": 1.48, "F81–H82": 2.37, "Ge52–Si49": 4.33}, "stiff_vibrations_per_cm": [2047, 2159, 2239], "bonded_neighbours_Å": {"Si49": "H82 1.48, H73 1.49, Si42 2.35, Ge41 2.39", "Ge52": "H76 1.54, F81 1.76, Ge44 2.43, Ge45 2.43", "F81": "Ge52 1.76", "H82": "Si49 1.48"}, "loewdin_charges_e": {"Si49": 0.3, "Ge52": 0.67, "F81": -0.49, "H82": -0.02, "mean of all atoms": 0.03}, "gap_eV": {"r²SCAN+rVV10": 1.73, "HSE06-D3(BJ)": 2.13}, "dipole_e_Å": -0.16}]}, "structures": {"about": "Positions in Å of the reacting groups and the atoms that hold them, with the vacuum along +z. The minima and saddles are r²SCAN+rVV10's. The slab is periodic in its plane, so two bonded atoms may be printed a cell apart.", "the path's start": "Ge41 4.21 4.07 13.94; Si42 7.00 6.85 13.85; Ge44 6.83 1.43 13.92; Ge45 9.64 4.24 13.86; Si49 6.07 5.06 15.08; Ge52 7.78 3.31 15.16; H73 5.72 5.47 16.48; H76 8.16 2.97 16.60; F81 8.10 5.66 17.75; H82 7.22 5.59 17.46", "the saddle": "Ge41 4.24 4.11 13.98; Si42 6.95 6.83 13.87; Ge44 6.78 1.39 13.90; Ge45 9.68 4.27 13.82; Si49 5.94 5.21 15.23; Ge52 8.25 2.85 15.16; H73 5.23 5.96 16.32; H76 9.10 1.99 16.13; F81 7.83 3.82 17.15; H82 7.15 4.33 16.60", "the path's end": "Ge41 4.19 4.11 13.96; Si42 6.95 6.88 13.86; Ge44 6.83 1.37 13.93; Ge45 9.69 4.22 13.85; Si49 5.44 5.71 15.23; Ge52 8.48 2.62 15.21; H73 4.45 6.72 15.70; H76 9.47 1.65 15.89; F81 7.75 3.43 16.59; H82 6.09 5.11 16.42"}, "run_times": ["search for the step's paths with the learned potential PET-MAD and D3(BJ) (82 atoms): 624 s on 16 vCPUs (Intel Xeon).", "starts for a second search with the learned potential PET-MAD and D3(BJ) (82 atoms): 207 s on 8 vCPUs (AMD EPYC).", "searches for saddles and their ends with a learned potential, and not DFT (82 atoms): 21 s on one shared H100.", "single points on a second search's paths with the learned potential PET-MAD and D3(BJ) (82 atoms): 49 s on 4 vCPUs (AMD EPYC).", "r²SCAN+rVV10 relaxation, with the learned potential PET-MAD choosing the steps, 5 runs (80 to 82 atoms): 38 to 98 s each on 16 vCPUs (AMD EPYC, AMD EPYC 9755, Intel Xeon 6975P-C).", "r²SCAN+rVV10 single point, with a search for lower electronic states, 8 runs (80 to 82 atoms): 71 to 199 s each on 16 vCPUs (AMD EPYC, AMD EPYC 9755, Intel Xeon 6975P-C).", "r²SCAN+rVV10 relaxation of a molecule in the DFT code, with the learned potential PET-MAD choosing the steps (2 atoms): 11 s on 8 vCPUs (AMD EPYC).", "r²SCAN+rVV10 single point of a molecule in the DFT code, with a search for lower electronic states (2 atoms): 17 s on 8 vCPUs (AMD EPYC).", "r²SCAN+rVV10 search for saddles and their ends in the DFT code, with the learned potential PET-MAD choosing the steps (82 atoms): 531 s on 16 vCPUs (AMD EPYC).", "rev-vdW-DF2 single point, with a search for lower electronic states, 2 runs (80 to 82 atoms): 45 to 100 s each on 16 vCPUs (AMD EPYC, AMD EPYC 9755).", "RPBE single point, with a search for lower electronic states, 2 runs (80 to 82 atoms): 48 to 122 s each on 16 vCPUs (AMD EPYC, AMD EPYC 9755).", "HSE06-D3(BJ) single point, with a search for lower electronic states (82 atoms): 19 s on one H100.", "ωB97M-V single point, with a search for lower electronic states, 2 runs (80 to 82 atoms): 53 to 58 s each on one H100.", "rev-vdW-DF2 single point of a molecule in the DFT code, with a search for lower electronic states (2 atoms): 9 s on 8 vCPUs (AMD EPYC).", "RPBE single point of a molecule in the DFT code, with a search for lower electronic states (2 atoms): 6 s on 8 vCPUs (AMD EPYC).", "HSE06-D3(BJ) single point of a molecule in the DFT code, with a search for lower electronic states (2 atoms): 12 s on 8 vCPUs (AMD EPYC).", "ωB97M-V single point of a molecule in the DFT code, with a search for lower electronic states (2 atoms): 30 s on 8 vCPUs (AMD EPYC).", "HSE06-D3(BJ) single point, with a search for lower electronic states (80 atoms): 22 s on one H200.", "rev-vdW-DF2 single points on 3 structures in the DFT code, with a search for lower electronic states (82 atoms): 341 s on 16 vCPUs (AMD EPYC 9755).", "RPBE single points on 3 structures in the DFT code, with a search for lower electronic states (82 atoms): 307 s on 16 vCPUs (AMD EPYC 9755).", "HSE06-D3(BJ) single points on 3 structures in the DFT code, with a search for lower electronic states (82 atoms): 62 s on one H100.", "ωB97M-V single points on 3 structures in the DFT code, with a search for lower electronic states (82 atoms): 170 s on one H100.", "r²SCAN+rVV10 force constants by finite differences in the DFT code, 4 runs (80 to 82 atoms): 348 to 1,206 s each on 16 vCPUs (AMD EPYC, AMD EPYC 9755).", "r²SCAN+rVV10 force constants by finite differences in the DFT code (2 atoms): 25 s on 8 vCPUs (AMD EPYC)."]}